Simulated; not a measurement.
{"formula": "Ru3Al2B2", "space_group": "Cmmm", "property": "relaxed structure and formation energy", "method": {"name": "r²SCAN", "program": "dft", "known_error": "On alloys and other crystals with few anions or none in our tests, it missed measured formation enthalpies by 0.05 eV per atom and volumes by 1.5% on average. Its competing phases and elements may have used one too. Put on one zero, their energies agreed within 0.13 meV per atom in nine of ten, but about one magnetic run in fifty ended in another state."}, "notes": ["A learned potential took the relaxation's first steps, and DFT finished it. No distortion of lower symmetry was looked for, except any that an order of spins or orbitals brings, so the crystal may be unstable against one.", "The hull is built from a list of measured and predicted phases of these elements, in the same method. Most of those were relaxed by a learned potential and then loosely by DFT, which in a few left the potential's cell as it was.", "In our tests the cohesive energies of 22 transition metals missed by 0.4 eV per atom on average, and a compound carries its elements' errors in proportion.", "The states at the Fermi level are averaged over about 0.1 eV.", "A label such as Ru1 counts that element's sites, in the structure's order.", "The formation energy is relative to hcp Ru, fcc Al and α-rhombohedral B.", "Our list of phases has no other structure of this formula, so none was compared."], "values": {"formation_energy_eV_per_atom": -0.514, "energy_above_hull_meV_per_atom": 81, "cohesive_energy_eV_per_atom": 6.01, "band_gap_eV": 0.0, "states_at_fermi_level_per_eV_per_atom": 0.35, "unenhanced_sommerfeld_coefficient_mJ_per_K2_per_mol_of_atoms": 0.83, "density_g_per_cm3": 8.08, "volume_Å3_per_atom": 11.12, "magnetic_order": "none", "dimensions_of_bonding": 3, "is_polar": false, "nearest_neighbours_Å": {"B–B": 1.8, "Ru–B": 2.26, "Ru–Al": 2.52}, "neighbours": {"Ru1": "8 Al at 2.52 Å and 6 Ru (2 at 2.92, 2 at 3.02 and 2 at 3.09 Å)", "Ru2": "6 B (4 at 2.26 and 2 at 2.33 Å), 4 Al at 2.70 Å and 7 Ru at 2.92 to 3.09 Å", "Al": "8 Ru (4 at 2.52 and 4 at 2.70 Å), 1 B at 2.53 Å and 5 Al (1 at 2.78, 2 at 2.92 and 2 at 3.02 Å)", "B": "2 B at 1.80 Å (114° apart), 6 Ru (4 at 2.26 and 2 at 2.33 Å) and 1 Al at 2.53 Å"}, "lowest_mixture_of_other_formulas": [{"formula": "Ru4Al3B2", "space_group": "P4/mmm", "share_of_atoms": 0.857, "formation_energy_eV_per_atom": -0.642, "structure_is_from": "the Materials Project"}, {"formula": "RuB2", "space_group": "Pmmn", "share_of_atoms": 0.143, "formation_energy_eV_per_atom": -0.312, "structure_is_from": "the Materials Project"}], "energy_above_that_mixture_meV_per_atom": 81}, "structure": {"cell": {"a": 3.022, "b": 17.645, "c": 2.921}, "sites": [["Ru", "2a", 0, 0, 0], ["Ru", "4i", 0, 0.1749, 0], ["Al", "4j", 0, 0.4211, 0.5], ["B", "4j", 0, 0.2779, 0.5]], "relaxed_in": "r²SCAN", "before_relaxation": {"source": "a calculated one from the Materials Project", "space_group": "Cmmm", "cell": {"a": 3.039, "b": 17.826, "c": 2.943}, "sites": [["Ru", "2a", 0, 0, 0], ["Ru", "4i", 0, 0.175, 0], ["Al", "4j", 0, 0.421, 0.5], ["B", "4j", 0, 0.2776, 0.5]]}}, "notes_on_the_results": {"notes": ["The relaxed crystal is itself among the listed phases, one from the Materials Project, and the Materials Project or the COD lists a sample in its space group.", "No lower state came from starting with parallel or opposed spins."]}, "run_times": {"relaxation_and_ground_state": ["r²SCAN single point, 11 runs: from 4 s (7 atoms, 384 k-points, light settings) to 20 s (14 atoms, 192 k-points, spin-polarised, light settings) on 4 vCPUs (AMD EPYC), summing to 1.7 min.", "r²SCAN single point, 2 runs (14 atoms, spin-polarised, light settings): 8 s (196 k-points) and 8 s (240 k-points) on 16 vCPUs (AMD EPYC).", "r²SCAN relaxation, 2 runs (7 atoms): 5 s (528 k-points, 6 steps) and 10 s (1,152 k-points, 4 steps) on 16 vCPUs (AMD EPYC).", "r²SCAN single point with band energies (7 atoms, 640 k-points, bands at 462 k-points): 12 s on 16 vCPUs (AMD EPYC).", "Together these used 18 vCPU-minutes."]}}